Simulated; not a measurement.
{"material": "amorphous SiO₂/largely crystalline HfO₂ with an oxide layer of 50% B and 50% Zr", "family": "dipole layers between amorphous silica and largely crystalline hafnia", "design": {"dopant": "B", "codopant": "Zr", "share": 50}, "added_cations_1e14_per_cm2": {"B": 3.63, "Zr": 3.63}, "method": "Learned potentials made this structure. NEP89 quenched the two films, and PET-MAD relaxed them, and then, with every mass set to 25 u, melted the middle of the stack at 5000 K, held it at 3200 K for 4.5 ps, cooled it to 1400 K in 9 ps and then to 100 K, and relaxed it. r²SCAN at 500 eV (PAW, Γ point, dipole correction) then relaxed it for up to 12 steps, towards 0.12 eV/Å. Atoms tagged 0 stayed where the potentials put them, and those tagged 2 moved as one body. The undoped stacks' and crystalline oxides' values were calculated beforehand in the DFT code, with the same PAW files. A threshold shift is the vacuum step of a blank, which is the same stack with a layer of HfO₂, less this stack's.", "check_against_measurements": "This method missed its check: for six elements, differences between mean shifts were 0.32 V off, where 0.25 was allowed and predicting no change gives 0.44. That supports a large change's direction, and not its size. The other quantities are unchecked. No measured shift was compared for B. No measured shift was compared for Zr.", "limits": "There is no silicon channel, gate metal or fixed charge, and the layer was put at the interface by hand. The potentials have no explicit long-range electrostatics. PET-MAD's energies favour large dipoles more than r²SCAN's do, so it probably exaggerates differences between layers. The slab's free faces can set its gap. The melt's height is fixed by an assumed volume for each oxide, which the added thickness mostly repeats.", "note": "This is one small glass. Its step scatters from glass to glass by 0.6 to 1.2 V, depending on the layer, so only the mean of many is a prediction. A state's shares are as the DFT code divides it among the atoms, and another division would give other shares.", "zero_of_the_shifts": "The blank only adds HfO₂ to HfO₂, which should shift nothing, yet its vacuum step lies 0.26 ± 0.05 V from that of the stack with no layer, for an unknown cause. So the zero of these shifts is unsure by about that much, and those from the blank were mostly more negative than the measured ones. This layer's mean shift is negative from the blank and positive from the stack with no layer, so the calculation doesn't show which way it moves a threshold.", "threshold_shift_of_all_cells_V": {"mean": -0.126, "standard_error": 0.064, "cells": 127, "mean_from_the_stack_with_no_layer": 0.138}, "r2SCAN": {"vacuum_step_hafnia_less_silica_eV": -1.866, "slab_gap_eV": 4.263, "highest_filled_state_shares": {"O": 0.95, "Si": 0.01, "Hf": 0.02, "Zr": 0.01, "B": 0.01}, "lowest_empty_state_shares": {"O": 0.41, "Si": 0.0, "Hf": 0.56, "Zr": 0.03, "B": 0.0}, "threshold_shift_V": 0.281, "largest_force_left_eV_per_angstrom": 0.116, "dopants": {"B": {"effective_coordination_number": 3.13, "oxygen_bond_angstrom": 1.396, "share_of_its_oxygens_on_Si": 0.0, "share_of_its_oxygens_on_Hf": 0.44}, "Zr": {"effective_coordination_number": 4.62, "oxygen_bond_angstrom": 2.036, "share_of_its_oxygens_on_Si": 0.06, "share_of_its_oxygens_on_Hf": 0.71}}, "Si_O_Si_bridges": 47, "oxygens_on_one_Si": 2, "O_O_bonds": 0}, "structure_from_the_learned_potentials": {"cell_angstrom": [10.5, 10.5, 29.0], "elements": "O O Si O O O O Si O O O Si O O O Si O Si Si O O O O O O O Si O Si Si O O O Si O O Si O Si O Si O O O O Si O O Si O Si O O O O Si O O Si O O Si Si O O Si Si O Si Si O O O Hf O Hf O Hf Hf Hf Hf Hf O O O O O Hf O O O O O O O Hf O Hf O Hf O Hf O O Hf O Hf O Hf O O O Hf O O O O Hf O O O O O Hf O Hf Hf O O O Hf O Hf O O O O Hf O Hf O O O O O Zr O O Zr O Zr O O O O O Zr O O B B O B O O B", "tags": "0111011001111001111101001101100101010000011001100000110001111011000011011112221212222212111212112221222111221211112221221212112112111111222221211111111111111111111111", "positions_angstrom": [[8.967, 6.445, 8.267], [10.209, 9.846, 12.455], [1.285, 3.266, 11.976], [5.018, 6.751, 9.838], [9.405, 0.626, 8.153], [8.368, 5.726, 12.528], [9.188, 4.816, 10.32], [9.169, 3.607, 6.398], [5.308, 5.463, 5.439], [8.334, 3.003, 11.952], [8.142, 8.372, 12.873], [7.664, 7.115, 11.996], [3.72, 7.868, 11.829], [7.286, 8.563, 8.031], [1.901, 3.538, 7.68], [0.874, 0.224, 11.8], [8.774, 0.672, 10.556], [2.026, 4.331, 9.076], [9.763, 10.437, 9.538], [2.98, 9.4, 9.792], [4.008, 9.13, 7.52], [3.61, 4.703, 9.192], [6.119, 5.39, 7.872], [0.86, 5.498, 8.94], [4.709, 10.385, 11.486], [7.841, 0.563, 12.908], [3.455, 10.267, 8.515], [5.412, 9.823, 18.222], [3.435, 9.382, 11.348], [6.698, 5.622, 6.32], [3.082, 10.198, 5.358], [0.72, 0.197, 10.175], [2.336, 0.606, 7.691], [8.828, 9.78, 13.281], [7.866, 4.524, 5.973], [0.781, 1.762, 12.262], [9.377, 0.523, 6.526], [7.292, 7.122, 5.964], [1.704, 3.716, 6.077], [3.676, 7.601, 5.224], [1.979, 0.696, 6.096], [2.256, 10.029, 12.232], [6.094, 6.923, 12.248], [3.804, 6.419, 7.404], [4.608, 0.813, 9.038], [4.11, 3.643, 12.286], [6.489, 1.65, 10.772], [8.884, 2.026, 6.074], [8.414, 7.812, 8.941], [9.402, 3.874, 7.983], [4.685, 5.792, 8.595], [0.396, 0.261, 5.949], [1.589, 3.476, 10.383], [2.592, 3.546, 12.873], [2.661, 4.949, 5.514], [9.754, 5.168, 8.888], [0.123, 4.007, 5.716], [1.948, 4.861, 17.942], [7.864, 1.503, 11.575], [4.212, 5.194, 11.811], [7.856, 7.389, 10.41], [7.172, 8.71, 6.397], [9.091, 4.429, 11.869], [4.134, 2.529, 11.08], [8.358, 9.813, 6.028], [4.127, 9.036, 5.903], [3.829, 6.07, 5.821], [2.122, 2.226, 5.521], [4.74, 6.663, 11.443], [4.967, 1.23, 10.588], [5.762, 9.239, 5.731], [9.608, 8.848, 9.278], [9.059, 5.766, 15.564], [7.338, 3.186, 18.336], [7.326, 2.12, 16.372], [3.808, 9.462, 22.241], [0.306, 5.581, 23.721], [2.055, 1.626, 23.344], [3.684, 8.639, 18.369], [7.304, 4.218, 22.251], [5.567, 5.922, 19.642], [2.056, 6.878, 23.349], [9.046, 5.628, 21.769], [7.308, 8.026, 23.776], [9.044, 0.378, 21.758], [0.306, 8.024, 23.772], [3.758, 9.816, 20.127], [0.306, 4.215, 22.246], [9.18, 2.051, 18.042], [4.313, 3.549, 16.212], [7.264, 4.482, 20.093], [5.559, 8.348, 21.96], [0.318, 1.831, 19.901], [2.055, 5.627, 21.766], [0.304, 7.018, 19.921], [8.702, 0.603, 16.316], [7.303, 2.773, 23.774], [7.305, 9.464, 22.241], [9.052, 3.102, 21.958], [8.979, 5.934, 19.646], [9.055, 8.348, 21.957], [0.305, 9.463, 22.243], [7.3, 0.331, 23.715], [7.233, 7.037, 19.862], [7.29, 8.568, 18.358], [0.199, 9.73, 20.146], [9.052, 1.627, 23.343], [5.554, 3.101, 21.96], [2.073, 0.767, 19.664], [5.557, 5.63, 21.768], [7.352, 1.776, 19.802], [7.247, 9.568, 16.579], [0.307, 3.328, 18.378], [5.691, 4.716, 18.029], [3.807, 0.328, 23.714], [2.057, 3.098, 21.955], [0.306, 2.771, 23.767], [9.124, 0.698, 19.689], [5.553, 0.378, 21.756], [3.806, 8.023, 23.772], [7.401, 9.753, 20.008], [2.056, 8.348, 21.957], [1.984, 7.26, 18.015], [5.557, 6.877, 23.354], [9.123, 9.871, 14.835], [3.826, 3.294, 18.224], [5.554, 1.624, 23.344], [5.63, 7.496, 15.058], [3.768, 4.515, 19.971], [0.298, 0.33, 23.714], [5.494, 0.72, 19.659], [5.505, 2.163, 18.178], [2.081, 5.934, 19.714], [9.007, 4.555, 18.194], [3.66, 8.978, 16.434], [5.232, 0.69, 14.925], [7.303, 5.581, 23.731], [9.055, 6.878, 23.353], [3.803, 2.77, 23.774], [3.806, 4.215, 22.248], [2.053, 0.376, 21.761], [0.384, 4.489, 20.062], [3.806, 5.58, 23.723], [5.622, 7.292, 17.838], [0.098, 4.265, 12.452], [5.386, 9.385, 15.728], [3.258, 6.092, 16.337], [0.788, 6.268, 16.257], [5.668, 2.582, 15.168], [9.017, 7.449, 18.155], [5.215, 5.966, 16.172], [8.745, 3.627, 14.64], [10.071, 1.804, 15.411], [1.936, 9.815, 18.276], [5.25, 3.308, 13.353], [2.045, 2.267, 18.082], [0.285, 8.5, 18.513], [9.324, 10.008, 17.997], [0.108, 3.998, 16.086], [9.826, 3.097, 15.314], [2.026, 6.081, 16.98], [3.779, 1.835, 19.845], [10.32, 5.39, 15.949], [3.825, 7.059, 19.77], [6.825, 4.77, 15.39], [8.167, 4.779, 15.166]]}, "structure_after_r2SCAN": {"cell_angstrom": [10.5, 10.5, 29.0], "elements": "O O Si O O O O Si O O O Si O O O Si O Si Si O O O O O O O Si O Si Si O O O Si O O Si O Si O Si O O O O Si O O Si O Si O O O O Si O O Si O O Si Si O O Si Si O Si Si O O O Hf O Hf O Hf Hf Hf Hf Hf O O O O O Hf O O O O O O O Hf O Hf O Hf O Hf O O Hf O Hf O Hf O O O Hf O O O O Hf O O O O O Hf O Hf Hf O O O Hf O Hf O O O O Hf O Hf O O O O O Zr O O Zr O Zr O O O O O Zr O O B B O B O O B", "tags": "0111011001111001111101001101100101010000011001100000110001111011000011011112221212222212111212112221222111221211112221221212112112111111222221211111111111111111111111", "positions_angstrom": [[8.967, 6.445, 8.267], [10.165, 10.041, 12.768], [1.262, 3.32, 11.978], [5.036, 6.751, 9.835], [9.405, 0.626, 8.153], [8.276, 5.696, 12.503], [9.169, 4.803, 10.312], [9.169, 3.607, 6.398], [5.308, 5.463, 5.439], [8.333, 2.962, 11.948], [8.237, 8.363, 12.866], [7.667, 7.14, 11.995], [3.666, 7.835, 11.785], [7.286, 8.563, 8.031], [1.901, 3.538, 7.68], [0.824, 0.241, 11.919], [8.659, 0.585, 10.57], [2.019, 4.333, 9.076], [9.712, 10.431, 9.557], [2.922, 9.426, 9.786], [4.008, 9.13, 7.52], [3.6, 4.716, 9.208], [6.119, 5.39, 7.872], [0.86, 5.498, 8.94], [4.622, 10.387, 11.496], [7.708, 0.552, 12.925], [3.455, 10.267, 8.515], [4.925, 9.824, 18.512], [3.363, 9.36, 11.342], [6.698, 5.622, 6.32], [3.082, 10.198, 5.358], [0.617, 0.184, 10.302], [2.336, 0.606, 7.691], [8.698, 9.82, 13.404], [7.866, 4.524, 5.973], [0.886, 1.795, 12.323], [9.377, 0.523, 6.526], [7.292, 7.122, 5.964], [1.704, 3.716, 6.077], [3.676, 7.601, 5.224], [1.979, 0.696, 6.096], [2.179, 9.939, 12.268], [6.083, 7.089, 12.262], [3.804, 6.419, 7.404], [4.608, 0.813, 9.038], [4.092, 3.656, 12.307], [6.424, 1.678, 10.801], [8.884, 2.026, 6.074], [8.414, 7.812, 8.941], [9.402, 3.874, 7.983], [4.685, 5.792, 8.595], [0.396, 0.261, 5.949], [1.556, 3.485, 10.381], [2.558, 3.713, 12.846], [2.661, 4.949, 5.514], [9.754, 5.168, 8.888], [0.123, 4.007, 5.716], [1.394, 4.895, 18.185], [7.798, 1.475, 11.589], [4.38, 5.179, 11.831], [7.857, 7.395, 10.409], [7.172, 8.71, 6.397], [9.041, 4.415, 11.854], [4.078, 2.524, 11.117], [8.358, 9.813, 6.028], [4.127, 9.036, 5.903], [3.829, 6.07, 5.821], [2.122, 2.226, 5.521], [4.768, 6.689, 11.44], [4.913, 1.227, 10.602], [5.762, 9.239, 5.731], [9.614, 8.841, 9.268], [8.551, 5.766, 15.748], [6.81, 3.207, 18.569], [6.804, 2.07, 16.569], [3.268, 9.525, 22.476], [-0.234, 5.644, 23.956], [1.515, 1.689, 23.58], [3.162, 8.685, 18.583], [6.764, 4.281, 22.486], [5.03, 5.956, 19.868], [1.516, 6.941, 23.584], [8.506, 5.692, 22.005], [6.768, 8.089, 24.011], [8.504, 0.441, 21.993], [-0.234, 8.087, 24.007], [3.219, 9.869, 20.358], [-0.234, 4.278, 22.482], [8.631, 2.092, 18.278], [3.832, 3.543, 16.405], [6.721, 4.528, 20.323], [5.019, 8.411, 22.196], [-0.215, 1.877, 20.132], [1.515, 5.69, 22.001], [-0.222, 7.071, 20.166], [8.185, 0.562, 16.487], [6.763, 2.836, 24.009], [6.765, 9.527, 22.476], [8.512, 3.165, 22.193], [8.443, 5.983, 19.881], [8.515, 8.411, 22.192], [-0.235, 9.526, 22.478], [6.76, 0.394, 23.951], [6.687, 7.085, 20.1], [6.741, 8.593, 18.592], [-0.342, 9.78, 20.376], [8.512, 1.691, 23.579], [5.014, 3.165, 22.195], [1.544, 0.813, 19.89], [5.017, 5.693, 22.003], [6.822, 1.825, 20.048], [6.716, 9.532, 16.759], [-0.229, 3.357, 18.621], [5.147, 4.726, 18.268], [3.267, 0.391, 23.949], [1.517, 3.162, 22.19], [-0.234, 2.834, 24.002], [8.588, 0.736, 19.912], [5.013, 0.442, 21.991], [3.266, 8.086, 24.007], [6.893, 9.798, 20.246], [1.516, 8.412, 22.192], [1.444, 7.294, 18.238], [5.017, 6.94, 23.589], [8.686, 9.857, 15.0], [3.311, 3.316, 18.438], [5.014, 1.687, 23.579], [5.062, 7.434, 15.222], [3.234, 4.556, 20.199], [-0.242, 0.394, 23.949], [4.972, 0.756, 19.899], [4.987, 2.175, 18.406], [1.548, 5.974, 19.944], [8.47, 4.6, 18.438], [3.193, 9.047, 16.658], [4.775, 0.661, 15.05], [6.763, 5.644, 23.967], [8.515, 6.942, 23.588], [3.263, 2.834, 24.009], [3.266, 4.278, 22.483], [1.513, 0.439, 21.996], [-0.155, 4.538, 20.3], [3.266, 5.644, 23.958], [5.112, 7.296, 18.041], [0.035, 4.266, 12.466], [4.891, 9.343, 15.842], [2.747, 6.104, 16.624], [0.27, 6.274, 16.472], [5.197, 2.556, 15.353], [8.487, 7.484, 18.409], [4.687, 5.933, 16.396], [8.249, 3.614, 14.846], [9.564, 1.803, 15.676], [1.415, 9.843, 18.518], [5.093, 3.226, 13.482], [1.515, 2.298, 18.314], [-0.248, 8.534, 18.75], [8.794, 10.045, 18.204], [-0.429, 4.005, 16.337], [9.311, 3.094, 15.555], [1.49, 6.104, 17.224], [3.252, 1.881, 20.065], [9.803, 5.398, 16.167], [3.297, 7.106, 19.987], [6.337, 4.754, 15.644], [7.667, 4.764, 15.377]]}, "run_times": ["melt and quench of 2 cells with the learned potential PET-MAD, 64 runs (166 atoms): 2,030 to 6,661 s each on 4 vCPUs (AMD EPYC, Intel Xeon).", "r²SCAN relaxation, 127 runs (166 atoms): 93 to 760 s each on 16 vCPUs (AMD EPYC, Intel Xeon).", "HSE06 single point, 4 runs (166 atoms): 392 to 608 s each on 16 vCPUs (AMD EPYC)."]}